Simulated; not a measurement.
{"title": "Ni dissolved in HfB₂", "series": ["Guests in HfB₂, between the sites", "Guests in HfB₂, on the B site", "Guests in HfB₂, on the Hf site", "Ni in conducting borides, oxides and phosphides, between the sites", "Ni in conducting borides, oxides and phosphides, on a metal's site", "Ni in conducting borides, oxides and phosphides, on a non-metal's site"], "method": "Plane-wave PAW DFT in our DFT code, in a neutral periodic cell of the ideal crystal, of fixed size, at 0 K, with no zero-point energy or spin–orbit coupling. The learned potential PET-OMat-S 1.0 proposed starting structures, and gives none of the values. r²SCAN relaxed them with quicker settings: a 2×2×2 k-mesh, a smearing of 0.2 eV, coarser grids, larger cores for a host's late metals, and plane waves that fade out around 390 eV. r²SCAN's energies are single points at those structures, on a 5×5×5 mesh (interpolated from a coarser one) with that cutoff at 510 eV and a search for lower electronic and magnetic states, and are extrapolated from a smearing of 0.1 eV to none. PBEsol, RPBE and optB86b-vdW gave single points on the coarse mesh, with spin only where r²SCAN has moments and with those structures stretched to each one's own lattice, and take r²SCAN's correction for the mesh.", "definitions": "A solution energy is that of putting one guest atom in the crystal, and is positive where that costs energy. The guest comes from face-centred cubic Ni, whose atoms' moments, in μB, are 0.7 in r²SCAN, 0.6 in PBEsol, 0.7 in RPBE and 0.6 in optB86b-vdW. A removed host atom goes to a reservoir at either of two limits. Each is where the host meets that pure element (hexagonal close-packed Hf; α-rhombohedral B) or, if that comes first, where the other element's vacancies cost nothing. Each method has its own limits, which are named as in r²SCAN. These are outer bounds, which ignore antisites, the host's other compounds and any that the guest would form. A relaxation volume is by how much the defect would swell the crystal at a fixed shape (which the bulk modulus also assumes), from the cell's pressure. The strain energy is roughly what that swelling would take off the solution energy, and hasn't been taken off. A route's highest saddle includes the making of any vacancy, and so is its activation energy in equilibrium, along its easiest direction. Routes and sites that aren't listed aren't compared, and may be lower.", "known_errors": "These solution energies haven't been checked against measurements. Interstitials' barriers in compounds haven't been checked against measurements. In compounds, activation energies were on average 51% off the measured ones, and 9 of 10 were too high. That misses our mark for the values. In tests, a final mesh 1.6 times as dense moved 9 solution energies by 0.03 eV on average (0.9% of their size, and 0.06 eV at most). Cells of twice the size moved 15 solution energies by 0.05 eV on average (1.4% of their size, and 0.19 eV at most). VASP in our DFT code's place moved 9 solution energies by 0.01 eV on average (0.3% of their size, and 0.03 eV at most).", "doubts": ["Some of these results are doubtful; see the notes after them."], "host": {"name": "HfB₂", "structure": "AlB₂ type", "space_group": "P6/mmm (191)", "r²SCAN lattice constants, Å": [3.137, 3.137, 3.479], "r²SCAN bulk modulus, GPa": 258, "supercell": "192 sites, at least 12.55 Å from their images", "formation energy, eV per atom": {"r²SCAN": -1.07, "PBEsol": -1.08, "RPBE": -0.98, "optB86b-vdW": -1.04}, "r²SCAN mean Bader charges, e": {"Hf": 1.7, "B": -0.85}, "r²SCAN chemical potentials, in eV from the pure elements'": {"Hf-rich": {"Hf": 0.0, "B": -1.6}, "B-rich": {"Hf": -3.21, "B": 0.0}}}, "sites": {"on the Hf site": {"solution energy, eV": {"against pure Hf": {"r²SCAN": 4.4, "PBEsol": 4.5, "RPBE": 4.05, "optB86b-vdW": 4.36}, "Hf-rich": {"r²SCAN": 4.4, "PBEsol": 4.5, "RPBE": 4.05, "optB86b-vdW": 4.36}, "B-rich": {"r²SCAN": 1.19, "PBEsol": 1.27, "RPBE": 1.12, "optB86b-vdW": 1.24}}, "agreement": "r²SCAN, PBEsol, RPBE and optB86b-vdW put its value against pure Hf from 4.05 to 4.50 eV, a spread of 10% of r²SCAN's value.", "in r²SCAN": {"guest's nearest atoms' distances, Å": {"B": [2.11, 2.11, 2.11, 2.11, 2.11, 2.11]}, "guest's Bader charge, e": 0.25, "guest's Bader volume, Å³": 10.6, "guest's moment, μB": 0.0, "relaxation volume, Å³": -1.3, "those distances in the perfect crystal, Å": {"B": [2.51, 2.51, 2.51, 2.51, 2.51, 2.51, 2.51, 2.51, 2.51, 2.51, 2.51, 2.51], "Hf": [3.14, 3.14, 3.14, 3.14, 3.14, 3.14]}, "guest's distance from the site, Å": 0.69, "largest move of a host atom, Å": 0.04, "strain energy of the fixed cell, eV": 0.0, "atoms around the guest (x y z from it, Å)": "B 0.00 -1.81 -1.08; B -1.57 0.91 -1.08; B 1.57 -0.91 -1.08; B 0.00 1.81 -1.08; B -1.57 -0.91 -1.08; B 1.57 0.91 -1.08; Hf 0.00 0.00 -2.82; B 0.00 -1.79 2.43; B -1.55 0.89 2.43; B 1.55 -0.89 2.43; B 0.00 1.79 2.43; B -1.55 -0.89 2.43; B 1.55 0.89 2.43; Hf -1.55 -2.68 0.70; Hf -3.09 0.00 0.70; Hf 1.55 -2.68 0.70; Hf 3.10 0.00 0.70; Hf -1.55 2.68 0.70; Hf 1.55 2.68 0.70"}}, "on the B site": {"solution energy, eV": {"against pure B": {"r²SCAN": 1.8, "PBEsol": 1.92, "RPBE": 1.82, "optB86b-vdW": 1.89}, "Hf-rich": {"r²SCAN": 0.2, "PBEsol": 0.31, "RPBE": 0.35, "optB86b-vdW": 0.33}, "B-rich": {"r²SCAN": 1.8, "PBEsol": 1.92, "RPBE": 1.82, "optB86b-vdW": 1.89}}, "agreement": "r²SCAN, PBEsol, RPBE and optB86b-vdW put its value against pure B from 1.80 to 1.92 eV, a spread of 7% of r²SCAN's value.", "in r²SCAN": {"guest's nearest atoms' distances, Å": {"B": [1.93, 1.93, 1.93]}, "guest's Bader charge, e": -1.04, "guest's Bader volume, Å³": 11.8, "guest's moment, μB": 0.0, "relaxation volume, Å³": 8.9, "those distances in the perfect crystal, Å": {"B": [1.81, 1.81, 1.81]}, "guest's distance from the site, Å": 0.0, "largest move of a host atom, Å": 0.12, "strain energy of the fixed cell, eV": 0.03, "atoms around the guest (x y z from it, Å)": "B -1.67 -0.97 0.00; B 1.67 -0.97 0.00; B 0.00 1.93 0.00; Hf 1.59 0.92 1.76; Hf 1.59 0.92 -1.76; Hf 0.00 -1.84 1.76; Hf 0.00 -1.84 -1.76; Hf -1.59 0.92 1.76; Hf -1.59 0.92 -1.76; B 1.57 2.75 0.00; B 3.17 -0.01 0.00; B -1.60 -2.74 0.00; B 1.60 -2.74 0.00; B -1.57 2.75 0.00; B -3.17 -0.01 0.00; B 0.00 0.00 3.47; B 0.00 0.00 -3.47"}}, "added, as an interstitial": {"solution energy, eV": {"r²SCAN": 6.15, "PBEsol": 6.26, "RPBE": 5.9, "optB86b-vdW": 6.06}, "agreement": "r²SCAN, PBEsol, RPBE and optB86b-vdW put it from 5.90 to 6.26 eV, a spread of 6% of r²SCAN's value.", "in r²SCAN": {"form": "The guest is on a site of B, 0.11 Å from its centre. Empty or shared site: B (1.7 Å from the guest). An atom of B (1.9 Å from the guest) lies off the sites, 1.44 Å from an atom of B. An atom of B (1.9 Å from the guest) lies off the sites, 1.44 Å from an atom of B.", "guest's nearest atoms' distances, Å": {"B": [1.93, 1.94, 1.97, 1.97]}, "guest's moment, μB": 0.0, "relaxation volume, Å³": 20.9, "atoms around the guest (x y z from it, Å)": "B 0.72 -1.80 0.00; B -0.72 -1.80 0.00; B -1.67 1.04 0.00; B 1.67 1.04 0.00; Hf -1.67 -0.79 1.82; Hf -1.67 -0.79 -1.82; Hf 1.67 -0.79 -1.81; Hf 1.67 -0.79 1.81; Hf 0.00 1.92 1.75; Hf 0.00 1.92 -1.75; B -3.20 0.12 0.00; B 3.20 0.12 0.00; B -1.59 2.82 0.00; B 1.59 2.82 0.00; B 1.92 -2.72 0.00; B -1.92 -2.72 0.00; B 0.00 0.10 3.47; B 0.00 0.10 -3.47", "strain energy of the fixed cell, eV": 0.19}}}, "compared": {"Hf-rich": {"lowest of these sites": {"r²SCAN": "B site", "PBEsol": "B site", "RPBE": "B site", "optB86b-vdW": "B site"}, "each route's highest saddle over the guest on its lowest site, eV": {"as an interstitial": {"r²SCAN": 7.9, "PBEsol": 7.7, "RPBE": 7.66, "optB86b-vdW": 7.62}, "by Hf vacancies": {"r²SCAN": 13.47, "PBEsol": 14.02, "RPBE": 12.41, "optB86b-vdW": 13.26}}, "lowest of these routes": {"r²SCAN": "as an interstitial", "PBEsol": "as an interstitial", "RPBE": "as an interstitial", "optB86b-vdW": "as an interstitial"}}, "B-rich": {"lowest of these sites": {"r²SCAN": "Hf site", "PBEsol": "Hf site", "RPBE": "Hf site", "optB86b-vdW": "Hf site"}, "each route's highest saddle over the guest on its lowest site, eV": {"as an interstitial": {"r²SCAN": 6.91, "PBEsol": 6.74, "RPBE": 6.9, "optB86b-vdW": 6.71}, "by Hf vacancies": {"r²SCAN": 6.06, "PBEsol": 6.58, "RPBE": 5.78, "optB86b-vdW": 6.11}}, "lowest of these routes": {"r²SCAN": "by Hf vacancies", "PBEsol": "by Hf vacancies", "RPBE": "by Hf vacancies", "optB86b-vdW": "by Hf vacancies"}}}, "notes_on_the_results": {"doubts": ["In r²SCAN the guest and a vacancy on the Hf sites still repel by 0.48 eV when 5.43 Å apart. If that comes from the cell's size, that site's solution, binding and activation energies are off by up to as much.", "The route as an interstitial has doubts, which its own record lists.", "The route by Hf vacancies has doubts, which its own record lists."]}, "run_times": ["r²SCAN relaxation of the perfect supercell, in our DFT code (192 atoms): 156 s on 16 vCPUs (AMD EPYC).", "r²SCAN single points at the full cutoff, on the fine mesh with a search for lower electronic states, and on the coarse mesh, in our DFT code, 3 runs (192 atoms): 717 to 984 s each on 32 vCPUs (AMD EPYC).", "single points in PBEsol, RPBE, optB86b-vdW, in our DFT code, 3 runs (192 atoms): 510 to 752 s each on 8 vCPUs (AMD EPYC, Intel Xeon).", "relaxations of a reference crystal or molecule in each functional, in our DFT code, 8 runs (1 to 36 atoms): 7 to 60 s each on 8 vCPUs (AMD EPYC, Intel Xeon).", "a search for single sites' forms with the learned potential PET-OMat-S 1.0, which only proposes structures, 2 runs (192 atoms): 187 to 402 s each on 4 vCPUs (AMD EPYC).", "r²SCAN relaxations of one site, in our DFT code, 2 runs (192 atoms): 378 to 1,036 s each on 8 vCPUs (AMD EPYC).", "a search for forms and paths with the learned potential PET-OMat-S 1.0, which only proposes structures (193 atoms): 3,488 s on 8 vCPUs (AMD EPYC).", "a stretch of the search for the lowest path, which is many r²SCAN relaxations and elastic bands, in our DFT code, 8 runs (193 atoms): 2,723 to 5,604 s each on 16 vCPUs (Intel Xeon).", "a stretch of the search for the lowest path, which is many r²SCAN relaxations and elastic bands, in our DFT code (193 atoms): 511 s on one H100.", "r²SCAN single points at the full cutoff, on the fine mesh with a search for lower electronic states, and on the coarse mesh, in our DFT code, 5 runs (193 atoms): 54 to 67 s each on one H100.", "single points in PBEsol, RPBE, optB86b-vdW, in our DFT code (193 atoms): 65 s on one H100.", "single points in HSE06, in our DFT code (193 atoms): 123 s on one H100."]}